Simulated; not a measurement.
{"property": "adsorption energy", "adsorbate": "EtSH", "adsorbate_name": "ethanethiol", "adsorbate_formula": "C2H6S", "surface": "bare amorphous InGaZnO₄", "definition": "The energy of the slab with one adsorbate, less those of the relaxed clean slab and the free adsorbate, so that a negative one means binding. It has no zero-point, thermal or spin–orbit term.", "method": "Plane-wave PAW DFT in our DFT code, with a dipole correction and Gaussian smearing of 0.01 eV, extrapolated to none. r²SCAN+rVV10 relaxed the slabs at a cutoff of 570 eV with the Γ point. rev-vdW-DF2, RPBE-D3, HSE06-D3 and ωB97M-V are self-consistent single points on those structures, at 510 eV (570 for ωB97M-V). D3 is the dftd3 library's, with zero damping for RPBE and Becke–Johnson damping for HSE06. VASP 6.6.1 repeated the main single points at 600 eV, from two starts of the spins and with a free moment. The free adsorbate is in a box, at Γ, relaxed from a conformer that the learned potential OrbMol chose. Our DFT code's cutoffs are the middle of a smooth edge, and its single points have its search for lower electronic states. The slab's runs have no spin, and that with the adsorbate was tested for a magnetic state.", "slab": "The slab was cut from a glass that the learned potential PET-MAD-S 1.6 quenched from the melt, and that r²SCAN+rVV10 relaxed to zero stress. Its lower part is held, and carries three split water molecules. That potential placed the water, and annealed the slab, and r²SCAN+rVV10 then chose among several forms. Its cell has 51 O, 12 Zn, 12 In, 12 Ga and 6 H, and one adsorbate on one side, which is 0.86 per nm².", "search": "The learned potential PET-MAD with D3 proposed poses from 80 starts and 48 further moves, and a second search proposed other sites for a product. DFT took a few steps in 13 trials, and went on to relax 8. The search was for the whole molecule, and didn't look for its reactions, whose products may lie much lower. Starts were put in contact, so a barrier may lie between the gas and a structure here.", "known_errors": "Against 25 measured energies of small molecules on bare MgO, TiO₂ and ZnO, r²SCAN+rVV10 passed our check. It missed them by 0.12 eV on average (20% of their mean), always binding too strongly, and changes between like cases by 0.08 eV (23%). The other methods' errors in the energies were 9% in rev-vdW-DF2, 17% in RPBE-D3, 24% in HSE06-D3 and 19% in ωB97M-V. None of those adsorbates had S, so this case counts as unchecked. In 76 adsorptions of molecules on silicon and, less often, its oxide and nitride, mostly weak ones, the mean differences from our values corrected to CCSD(T) were 8% (0.05 eV) for r²SCAN+rVV10, 10% for rev-vdW-DF2, 12% for ωB97M-V, 15% for RPBE-D3 and 17% for HSE06-D3. In 70 random cases, two searches that were at least as thorough as this one differed by over 0.05 eV in five (by up to 1.2 eV, or about 50%), and in a sixth only one of them found a minimum with the molecule whole. So a lower structure is missed in a few per cent or more. In 25 cases, 1.3 to 2 times the area moved the energy by 0.02 eV on average (1%), and 0.19 at most. In 27 cases on nine crystalline faces, a slab half as thick again moved it by 0.01 eV on average (1%) and 0.08 at most, but on rutile TiO₂(110) the thickness moved it by up to 0.3 eV (12%). ", "notes": ["This is one patch of 1.2 nm² of one glass, whose sites differ from each other and from other patches'."], "adsorption_energy_eV": {"r²SCAN+rVV10": -1.18, "rev-vdW-DF2": -1.02, "RPBE-D3": -1.02, "HSE06-D3": -1.16, "ωB97M-V": -1.09, "r²SCAN+rVV10 in VASP": -1.19}, "agreement": "The 5 functionals agree on the sign. They span 0.16 eV, or 14% of r²SCAN+rVV10's value.", "lower_product_from_another_start": {"about": "So in r²SCAN+rVV10 the whole adsorbate is at best metastable. The barrier to this wasn't calculated and may be high, and other products may lie lower.", "binding": "It is split into C2H5S (bonded to the surface's Zn) and H (bonded to the surface's O). Within the adsorbate 1 S–H bond opened.", "energy_from_the_same_zero_eV": {"r²SCAN+rVV10": -2.3, "rev-vdW-DF2": -1.99, "RPBE-D3": -2.0, "HSE06-D3": -2.34, "ωB97M-V": -2.28}}, "log10_of_the_desorption_rate_per_s": {"about": "Only an estimate, which takes the binding energy for the barrier. Its prefactor of 1e16 per second is assumed, and could be off by two or three powers of ten. Each 0.1 eV of error in the energy is about another, and r²SCAN+rVV10 mostly binds too strongly, so the true rate is probably higher, and may lie outside the range. A reaction may come first.", "150 °C": {"r²SCAN+rVV10": 2, "range_over_the_functionals": [2, 4]}, "300 °C": {"r²SCAN+rVV10": 6, "range_over_the_functionals": [6, 7]}}, "in_r²SCAN+rVV10": {"geometry": {"about": "A bond here is a distance within 0.4 Å of the sum of two covalent radii, or 0.3 Å with H.", "binding": "Its S is bonded to 1 Ga of the surface.", "bonds_to_the_surface": {"adsorbate S (which had bonds to 1 C and 1 H) to surface Ga (which had bonds to 4 O)": {"ang": [2.56], "bond_index_ICOBI": [0.43]}}, "height_of_its_lowest_S_over_the_outermost_O_ang": -0.29, "its_most_changed_bonds_free_and_adsorbed_ang": {"S–C": [[1.822, 1.836]], "S–H": [[1.343, 1.354]]}, "angles_free_and_adsorbed_deg": {"at its bonded S": [[96.6], [96.5]]}, "largest_move_in_the_slab_but_for_H_ang": {"Ga": 0.19}, "shortest_distance_to_its_periodic_images_ang": 8.12}, "parts_of_the_energy_eV": {"straining_the_slab": 0.25, "straining_the_adsorbate": 0.02, "joining_the_two_in_those_shapes": -1.45}, "rVV10's_term_within_the_whole_eV": -0.31, "bader_charges_e": {"net_on_the_adsorbate's_atoms": 0.13, "at_its_closest_bonds_before_and_after": {"adsorbate S (which had bonds to 1 C and 1 H)": [0.0, -0.04], "surface Ga (which had bonds to 4 O)": [1.89, 1.86]}}, "dipole_of_the_free_adsorbate_debye": 1.72, "shift_of_the_vacuum_level_on_adsorption_eV": -0.56, "other_relaxed_structures": [{"binding": "Its S is bonded to 1 In of the surface.", "closest_bonds": ["adsorbate S (which had bonds to 1 C and 1 H) to surface In (which had bonds to 4 O), 2.75 Å"], "energy_from_the_same_zero_eV": -1.15}], "structure": {"about": "In Å, from the slab's nearest atom, with z along the outward normal.", "cell_ang": [[10.829, 0.0, 0.0], [0.318, 10.751, 0.0], [0.0, 0.0, 32.0]], "adsorbate": ["C 1.37 -1.90 2.51", "C 2.06 -2.93 1.64", "S 0.87 -3.89 0.63", "H 2.12 -1.39 3.12", "H 0.87 -1.15 1.90", "H 0.65 -2.37 3.18", "H 2.77 -2.47 0.95", "H 2.58 -3.70 2.21", "H 0.53 -2.88 -0.21"], "nearest_atoms_of_the_slab": ["O 0.00 0.00 0.00", "O 3.30 -3.33 -1.32", "Ga 2.66 -5.02 -0.82", "O 0.47 -1.55 -2.54", "O 3.21 -6.09 0.58", "Zn 5.14 -3.10 -1.08", "Zn -2.34 -3.56 -1.46", "O -1.70 -5.23 -0.78", "O 2.64 -0.32 -1.49", "Ga 0.80 0.06 -1.59", "Zn -0.33 -5.51 -2.10", "In 2.53 -2.02 -2.80", "O 1.54 -5.59 -2.21", "O -2.53 -1.71 -1.43", "O -1.35 -3.70 -3.16", "O 5.50 -1.25 -1.06", "In -1.97 -0.13 -0.22", "Ga -0.96 -1.95 -3.65"]}}, "orbital_levels_from_the_vacuum_eV": {"about": "A thin slab's edges differ from a thick crystal's, and may be those of either face. An empty level within 1.2 eV of the vacuum is left out.", "r²SCAN+rVV10": {"clean_slab_over_the_whole_zone": {"highest_filled": -7.22, "lowest_empty": -5.28}, "free_adsorbate": {"highest_filled": -5.78}, "with_the_adsorbate_on_the_mesh": {"highest_filled": -6.68, "lowest_empty": -4.71, "shares_of_those_on_the_adsorbate": [0.02, 0.01]}}, "HSE06": {"clean_slab_over_the_whole_zone": {"highest_filled": -8.01, "lowest_empty": -4.99}, "free_adsorbate": {"highest_filled": -6.4}, "with_the_adsorbate_on_the_mesh": {"highest_filled": -7.44, "lowest_empty": -4.43, "shares_of_those_on_the_adsorbate": [0.07, 0.01]}}}, "runs_below": "They are those on the slab with its adsorbate, and any that ran out of memory. The references' had like inputs, and are left out with their warnings. The first steps were stopped after six on purpose, which our DFT code can call a failure.", "run_times": ["search for poses with the learned potential PET-MAD-S 1.6.0 and D3 (102 atoms): 666 s on 16 vCPUs (Intel Xeon).", "r²SCAN+rVV10 first steps from several poses in our DFT code, 4 runs (102 atoms): 218 to 436 s each on 8 vCPUs (AMD EPYC).", "r²SCAN+rVV10 relaxation in our DFT code, 7 runs (102 atoms): 53 to 373 s each on 8 vCPUs (AMD EPYC).", "relaxations with a learned potential, and not DFT (102 atoms): 24 s on one shared H100.", "r²SCAN+rVV10 single point in our DFT code, 4 runs (102 atoms): 128 to 273 s each on 8 vCPUs (AMD EPYC).", "rev-vdW-DF2 and RPBE single points in our DFT code, 2 runs (102 atoms): 48 to 58 s each on 8 vCPUs (AMD EPYC).", "HSE06 single point in our DFT code, 2 runs (102 atoms): 13 to 15 s each on one H200.", "ωB97M-V single point in our DFT code, 2 runs (102 atoms): 21 to 24 s each on one H200."]}